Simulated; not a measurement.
{"formula": "Ag3HfF7", "space_group": "Cm", "property": "point defect", "of": {"defect": "Sc on Hf's site"}, "method": {"name": "r²SCAN supercell at one k-point, searched from several starting structures in PBEsol, relaxed in VASP, given its energies by single points in our DFT code, corrected for its size, and set against HSE06's band edges", "program": "VASP 6.6.1 for the supercells' structures, with our DFT code for their energies, our DFT code for the band edges and the permittivity, and pydefect 0.10.1 for the correction", "known_error": "Twenty-four acceptors' levels were 0.26 eV from measured ones on average, and mostly too deep, and localised holes were up to 0.8 eV too deep; formation energies were 0.5 eV off for Schottky and Frenkel pairs, nearly all in halides, and a like calculation of neutral oxygen vacancies was 0.8 eV off. All those tests but the oxygen vacancies' had VASP's energies for the supercells, and not our DFT code's. The cells weren't relaxed again in our DFT code, which would usually change the energies only slightly. A capture's relaxation and emission peak are more sensitive to that."}, "notes": ["Charges from +1 to −1 were calculated, in a supercell of 55 atoms whose images lie 9.6 Å apart. There, at one mean-value k-point, away from Γ, VASP relaxed nine defect structures with PBEsol, and then, with r²SCAN, the best at each charge that the defect held. A relaxation stops, often at its first step in the second functional, once it is predicted to gain under 4 meV more in the first or 8 meV in the second, and that gain is counted. One that runs out of steps may have up to 50 meV left. The size correction (after Kumagai and Oba) uses a static permittivity of 7 to 35 by axis.", "Where Sc has a partly filled d or f shell, its levels are less sure, since r²SCAN misplaces such a shell.", "The remaining notes are on the crystal's structure and ground state.", "r²SCAN puts Cu's and Ag's filled d levels too high, so such a compound's gap is typically 1 to 2 eV too narrow, and can close."], "caution": "Some of these results are doubtful; see the notes after them.", "structure": {"cell": {"a": 7.723, "b": 7.587, "c": 6.26, "beta": 119.99}, "sites": [["Ag", "2a", 0, 0, 0], ["Ag", "4b", 0.0086, 0.2142, 0.6043], ["Hf", "2a", 0.5547, 0, 0.1056], ["F", "2a", 0.3402, 0, 0.2049], ["F", "2a", 0.6288, 0, 0.8291], ["F", "2a", 0.8664, 0, 0.2779], ["F", "4b", 0.1432, 0.2883, 0.3343], ["F", "4b", 0.364, 0.1878, 0.8619]], "relaxed_in": "r²SCAN", "starting_structure": "a calculated one from the Alexandria database"}, "values": {"host_band_gap_eV": 3.49, "stable_charges": [0, -1], "further_charges_may_be_stable": true, "transition_levels": [{"charges": "0/-1", "above_valence_band_eV": 2.07, "below_conduction_band_eV": 1.42, "kind": "hole localised at the defect"}], "formation_energy_with_fermi_level_at_valence_band_top_eV": {"0": -0.22, "-1": 1.85}, "formation_energy_with_fermi_level_in_mid_gap_eV": -0.22, "growth_for_these_energies": {"favours_the_defect": "most", "chemical_potentials_from_elements_at_0_K_eV": {"Sc": -11.94, "Hf": -13.76}, "in_equilibrium_with": ["the phases into which the crystal would decompose, in its place", "solid AgF from our own calculations", "solid Ag₂HfF₆ (structure by analogy)", "solid Ag₃F₄ (structure by analogy)", "solid Ag₂ScF₅ (structure by analogy)"]}, "unpaired_electrons": {"0": 1, "-1": 0}, "capture_of_a_carrier": {"charge_before": 0, "captures": "electron", "zero_phonon_line_eV": 1.42, "relaxation_energy_eV": 1.32, "mean_phonon_energy_meV": 42, "huang_rhys_factor": null, "classical_barrier_to_nonradiative_capture_eV": 0.0, "emission_peak_if_radiative_eV": null, "emission_width_at_300_K_eV": null}}, "ground_state": {"method": "r²SCAN", "program": "our DFT code", "energy_above_hull_meV_per_atom": 14, "magnetic_order": "none"}, "notes_on_the_results": {"notes": ["Its formation energy is below zero at every Fermi level, so either the crystal takes up this defect in bulk, or a competing phase that would limit it isn't listed.", "Aligned by the mean electrostatic potential, HSE06's valence-band top lies 1.05 eV below r²SCAN's, and its conduction-band bottom 0.47 eV above r²SCAN's, whose gap is 1.97 eV with the supercell's settings. These values leave out spin–orbit coupling, which narrows the ground state's gap by 0.09 eV. Unless it is said below, a deep level stays put while those edges move, so its depth changes by that edge's shift.", "The formation energies and levels are from single points in our DFT code with r²SCAN, at the same k-point, on the structures that VASP relaxed: the perfect cell's and the defect's at charges of +1, 0 and −1, and also as the trapped hole distorts it. The elements' energies are our DFT code's too, as the chemical potentials are. The structures, the spins, the orbitals that decide which states count and the relaxation that follows a capture are VASP's. So are r²SCAN's own gap and band edges above, and the energy by which the perfect crystal traps a carrier, which therefore compares only roughly with the energies here.", "At the level (0/−1) the hole is localised on a single Ag (one with 6 F neighbours). Its energy is taken from the orbital that it empties, in the distorted cell with that orbital filled, since r²SCAN would spread it out, and moves with the valence-band top from r²SCAN to HSE06. It isn't known whether the defect can turn positive, since no starting structure put a second hole into the first one's distortion.", "At a charge of −1, it has 7 F at 2.05 to 2.16 Å, where Hf had 7 F at 2.03 to 2.09 Å. At a charge of 0 the defect has the localised hole. 78% of its orbital is on one Ag, with 7% on one F nearby. The Ag's 6 bonds to F, of 2.35 to 2.55 Å, shorten by between 0.00 and 0.34 Å. The Ag moves 0.33 Å relative to those neighbours.", "These energies put the crystal 14 meV per atom above its competing phases of other formulas, which is within the functional's error, so it is taken as level with them, which narrows the chemical potentials' range or fixes them.", "At a charge of 0 the defect can capture an electron from the conduction-band bottom, which frees 1.42 eV. The atoms then move, by 8.3 amu^½ Å in mass-weighted distance, and give 1.32 eV to phonons, so the emission peaks at 0.10 eV. Of that relaxation, 0.46 eV is the correction for the cell's size, mostly for the ions' polarisation beyond it. The motion and its forces are only those within the cell. By the forces that set off that motion, the phonons' mean energy is 42 meV, and so the Huang–Rhys factor is 31. That makes the band 0.56 eV wide at half its height in the cold, and 0.68 eV at 300 K. The two states' parabolas cross 0.00 eV up, which is the classical barrier to capture without light. Any error in HSE06's gap passes into these energies. Stiff modes rule the phonons' mean energy, and far softer ones the atoms' motion, so that Huang–Rhys factor can't be trusted. By these energies so much of what the capture frees goes to phonons that it would hardly give light, so its peak and width are only for information. The electron is taken from its band's edge, though by this method it first traps itself in this crystal, by 0.45 eV, which would lower the zero-phonon line by as much. In our tests in GaN, this method's emission peaks were 0.15 to 0.9 eV too low.", "By this method a hole also traps itself in the perfect crystal, by 1.54 eV, so no more than the rest of its depth binds it to the defect.", "F₂ is taken as no richer than at 1000 K and 1 bar, and all else is at 0 K. With the Fermi level less than 1.65 eV below the conduction-band bottom its energy is below zero, so it would form until it had pushed the Fermi level back.", "Only the nearest neighbours are listed, so longer bonds may be left out. HSE06 often makes so wide a gap too narrow, by a few tenths of an eV or, in the widest, by over 2 eV, so levels may lie further from one edge or both than is given, and one just inside the true gap may be missed. The edges' error also passes into the formation energies of charged states, and of those with a shallow or localised carrier."]}, "run_times": {"this_property": ["Our DFT code, r²SCAN single point (11 atoms, 60 k-points): 12 s on 4 vCPUs (AMD EPYC).", "Our DFT code, HSE06 single point with band energies (11 atoms, 60 k-points, bands at 3 k-points): 76 s on 16 vCPUs (AMD EPYC).", "Our DFT code, r²SCAN single point with band energies (11 atoms, 128 k-points, bands at 4 k-points): 19 s on 4 vCPUs (AMD EPYC).", "Our DFT code, r²SCAN DFPT Γ-point phonons, permittivity and Born charges with their ground state (11 atoms, 100 k-points, further k-points of its own for the field's response): 63 s on 16 vCPUs (AMD EPYC).", "pydefect, finite-size charge corrections, 20 runs: 2 to 3 s each on 4 vCPUs, summing to 53 s.", "Our DFT code, r²SCAN single point, 5 runs (55 atoms, 1 k-point): from 19 s (charged cell) to 63 s (spin-polarised) on 4 vCPUs (Intel Xeon), summing to 3.4 min.", "Our DFT code, r²SCAN single point with band energies (11 atoms, 128 k-points, bands at 15 k-points): 29 s on 4 vCPUs (Intel Xeon).", "Its runs, timed or not, include those on the perfect crystal, and any on an element, but not those behind its hull of competing phases."]}}